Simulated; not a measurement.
{"material": "6 layers of MoS₂, stacked as AbA BcB AbA BcB CaC AbA", "series": ["6 layers of MoS₂: the stacking changes"], "method": "Plane-wave PAW DFT in VASP, with static nuclei and a dipole correction, for a free-standing stack. It's relaxed in r²SCAN+rVV10 at 380 eV and 12×12 k-points, and again in each of rev-vdW-DF2, optB86b-vdW and LDA, on that method's own lattice. The lattice is the lone layer's. HSE06-D3(BJ) gives single points on the r²SCAN+rVV10 structures, at 350 eV and 6×6 k-points. Levels are generalised Kohn–Sham ones, on the mesh and the lines of symmetry, or for HSE06 on its mesh and at the main method's edges and valleys. Spin–orbit coupling is left out unless it's named, and starts with spin were tried in r²SCAN+rVV10. Each layer's type of structure is assumed, and it may never have been made in that form. The stacking is chosen, and keeps its threefold symmetry. It needn't be the lowest. The FFT grids are set by hand, so that compared runs share them, and VASP warns wherever one is under its accurate size.", "definitions": "A stacking's letters are its planes' sites from the bottom, with capitals for the anions and a space between layers. Two layers are parallel if the sites run the same way from the first plane of each to its second. The binding energy is against the layers alone on the same lattice, per area of one interface, and a spacing is between the facing planes of atoms. The potential's step is the electrostatic potential in the vacuum above less that below, and so is positive where the dipole points up. An electron's vacuum level is that much higher below than above. The polarisation is the dipole per area, which is ε₀ times the step. The moved electrons are those that cross the middle of a gap as the layers are put together.", "known_errors": ["Against measurements, r²SCAN+rVV10's mean absolute error, as a share of their mean, is 16% for the steps of BN's and four dichalcogenides' parallel stacks of 2 to 6 layers (chiefly Wang et al., arXiv:2108.07659, and Cao et al., arXiv:2407.20303; 14 values, mostly too low; 18% in changes between like cases, with 13 of 16 the right way; mark met); 0.3% for hexagonal layers' lattice constants, against their bulk crystals' (11 values, mostly too high; 2.2% in changes between like cases, with 53 of 53 the right way; mark met); 1.6% for the distances between layers' middles, against their bulk crystals' (13 values, mostly too high; 3.4% in changes between like cases, with 67 of 67 the right way; mark met). The marks are our own, and were set beforehand.", "r²SCAN+rVV10's steps are 10% off measured ones in bilayers and 20% in thicker stacks, for BN and dichalcogenides. It puts MoS₂'s above those of WS₂, MoSe₂ and WSe₂, where the one study of all four puts it lowest.", "The LDA has no long-range dispersion. Its binding energies in an early sample of bilayers differ from r²SCAN+rVV10's by 34% (144 cases, mostly below, and 50% at worst).", "Band edges and gaps weren't checked against measurements. These methods' gaps, HSE06's included, are usually under a free layer's quasiparticle gap."], "layers": [{"layer": "MoS₂", "structure": "trigonal prismatic (H)", "r²SCAN+rVV10": {"own_lattice_constant_A": 3.171, "strain_percent": 0.0, "size_of_its_own_step_V": 0.0}}], "each_layer_against_the_one_below": ["parallel", "parallel", "parallel", "parallel", "parallel"], "lattice_constant_A": {"r²SCAN+rVV10": 3.171, "rev-vdW-DF2": 3.163, "optB86b-vdW": 3.161, "LDA": 3.12}, "binding_energy_meV_per_A2": {"r²SCAN+rVV10": 22.18, "LDA": 12.56}, "spacings_from_the_bottom_A": {"r²SCAN+rVV10": [3.103, 3.094, 3.093, 3.095, 3.104], "rev-vdW-DF2": [3.016, 3.016, 3.016, 3.015, 3.016], "optB86b-vdW": [3.037, 3.036, 3.036, 3.035, 3.038], "LDA": [2.888, 2.899, 2.901, 2.897, 2.888]}, "potential's_step_mV": {"r²SCAN+rVV10": -167.1, "rev-vdW-DF2": -190.1, "optB86b-vdW": -178.0, "LDA": -251.1, "HSE06-D3(BJ)": -153.0}, "methods_agree_on_its_sign": "yes", "polarisation_pC_per_m": {"r²SCAN+rVV10": -1.48, "rev-vdW-DF2": -1.683, "optB86b-vdW": -1.576, "LDA": -2.223, "HSE06-D3(BJ)": -1.355}, "rise_of_the_mean_potential_at_the_atoms_from_each_layer_to_the_next_mV": {"r²SCAN+rVV10": [-45.6, 54.4, -55.6, -56.6, -62.3], "rev-vdW-DF2": [-51.4, 60.6, -62.2, -63.4, -71.6], "rev-vdW-DF2 with spin–orbit coupling": [-51.3, 60.5, -62.1, -63.4, -71.6], "optB86b-vdW": [-48.6, 56.8, -58.3, -59.5, -66.5], "LDA": [-66.7, 78.4, -80.8, -82.4, -96.8], "HSE06": [-42.2, 49.9, -51.0, -51.8, -56.8]}, "electrons_moved_up_across_each_gap_1e12_per_cm2": {"r²SCAN+rVV10": [1.69, -1.8, 1.79, 1.76, 1.82]}, "gap_eV": {"r²SCAN+rVV10": 1.046, "rev-vdW-DF2": 0.891, "rev-vdW-DF2 with spin–orbit coupling": 0.861, "optB86b-vdW": 0.929, "LDA": 0.733, "HSE06": 1.461}, "valence_and_conduction_edges_against_the_vacuum_above_eV": {"r²SCAN+rVV10": [-5.602, -4.555], "rev-vdW-DF2": [-5.619, -4.728], "rev-vdW-DF2 with spin–orbit coupling": [-5.615, -4.754], "optB86b-vdW": [-5.588, -4.659], "LDA": [-5.534, -4.8], "HSE06": [-5.833, -4.372]}, "their_places": {"r²SCAN+rVV10": ["Γ, with 1%, 5%, 13%, 30%, 39% and 14% on the layers from the bottom", "K, with 0%, 0%, 100%, 0%, 0% and 0% on the layers from the bottom"], "rev-vdW-DF2 with spin–orbit coupling": ["Γ, with 0%, 3%, 9%, 28%, 43% and 16% on the layers from the bottom", "0.56 of the way from Γ to K, with 10%, 22%, 39%, 21%, 6% and 1% on the layers from the bottom"], "HSE06": ["Γ, with 1%, 6%, 15%, 31%, 36% and 12% on the layers from the bottom", "K, with 0%, 0%, 100%, 0%, 0% and 0% on the layers from the bottom"]}, "r²SCAN+rVV10_structure": {"cell_A": [[2.7463, -1.5856, 0.0], [2.7463, 1.5856, 0.0], [0.0, 0.0, 49.0]], "fractional_positions": {"S": "0.0000 0.0000 0.1511; 0.0000 0.0000 0.2147; 0.3333 0.3333 0.2781; 0.3333 0.3333 0.3417; 0.0000 0.0000 0.4048; 0.0000 0.0000 0.4684; 0.3333 0.3333 0.5316; 0.3333 0.3333 0.5952; 0.6667 0.6667 0.6583; 0.6667 0.6667 0.7219; 0.0000 0.0000 0.7853; 0.0000 0.0000 0.8489", "Mo": "0.3333 0.3333 0.1829; 0.6667 0.6667 0.3099; 0.3333 0.3333 0.4366; 0.6667 0.6667 0.5634; 0.0000 0.0000 0.6901; 0.3333 0.3333 0.8171"}}, "run_times": ["r²SCAN+rVV10 relaxation in VASP, 3 runs (3 atoms): 91 to 181 s each on 8 vCPUs (AMD EPYC).", "r²SCAN+rVV10 relaxation in VASP (18 atoms): 984 s on 16 vCPUs (Intel Xeon).", "r²SCAN+rVV10 single point and bands in VASP (18 atoms): 531 s on 32 vCPUs (AMD EPYC).", "rev-vdW-DF2 relaxation in VASP, 2 runs (3 atoms): 71 to 110 s each on 8 vCPUs (AMD EPYC).", "rev-vdW-DF2 relaxation in VASP (18 atoms): 619 s on 16 vCPUs (AMD EPYC).", "rev-vdW-DF2 single point and bands in VASP (18 atoms): 305 s on 32 vCPUs (AMD EPYC).", "rev-vdW-DF2 single point and bands with spin–orbit coupling in VASP (18 atoms): 1,532 s on 32 vCPUs (AMD EPYC).", "optB86b-vdW relaxation in VASP, 2 runs (3 atoms): 59 to 67 s each on 8 vCPUs (AMD EPYC).", "optB86b-vdW relaxation in VASP (18 atoms): 489 s on 16 vCPUs (AMD EPYC).", "optB86b-vdW single point and bands in VASP (18 atoms): 225 s on 32 vCPUs (AMD EPYC).", "LDA relaxation in VASP, 2 runs (3 atoms): 29 to 36 s each on 8 vCPUs (AMD EPYC, Intel Xeon).", "LDA relaxation in VASP (18 atoms): 775 s on 16 vCPUs (AMD EPYC).", "LDA single point and bands in VASP (18 atoms): 193 s on 32 vCPUs (AMD EPYC).", "r²SCAN+rVV10 single points with spin in VASP (18 atoms): 1,719 s on 16 vCPUs (AMD EPYC).", "r²SCAN+rVV10 single points of the layers, together and alone, in VASP (18 atoms): 967 s on 16 vCPUs (AMD EPYC).", "HSE06-D3(BJ) single point in VASP (18 atoms): 2,353 s on 32 vCPUs (AMD EPYC)."]}